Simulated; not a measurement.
{"formula": "InSe", "space_group": "R3m", "property": "infrared spectrum", "method": {"name": "r²SCAN+rVV10, from the harmonic vibrations at Γ and the Born charges, with the response to a field in r²SCAN", "program": "dft", "known_error": "In our tests of r²SCAN on 200 measured infrared and Raman lines of 41 crystals, half of the frequencies were within 1.6% and nine in ten within 7%, soft ones worst, but no intensity was compared with a measurement."}, "notes": ["By symmetry, the optical modes are 3A1 + 3E, seen in both Raman and infrared spectra.", "The lines are at their harmonic, transverse frequencies. Stability away from Γ wasn't calculated. Intensities are areas, averaged over directions and for a mole of the formula as it's written. A relative one has the largest as 100. Brackets give the direction of the field that is absorbed. Only the main shares of the kinetic energy are given. A line with no motion named may still stretch bonds."], "caution": "The crystal's structure or ground state is in some doubt; see the notes after the results.", "structure": {"cell": {"a": 4.019, "c": 25.252}, "sites": [["In", "3a", 0, 0, 0], ["In", "3a", 0, 0, 0.1103], ["Se", "3a", 0, 0, 0.2832], ["Se", "3a", 0, 0, 0.4938]], "relaxed_in": "r²SCAN+rVV10", "starting_structure": "a calculated one from the Materials Project"}, "values": {"infrared_active_lines": 6, "strongest_line_cm-1": 176, "its_intensity_km_per_mol": 226, "total_intensity_km_per_mol": 269, "highest_polar_longitudinal_frequency_cm-1": 228, "lines": [{"frequency_cm-1": 40, "symmetry": "E (⊥ c)", "relative_intensity": 0, "raman_active": true, "kinetic_energy": "In 63%, Se 37%"}, {"frequency_cm-1": 114, "symmetry": "A1 (∥ c)", "relative_intensity": 0, "raman_active": true, "kinetic_energy": "Se 69%, In 31%"}, {"frequency_cm-1": 174, "symmetry": "E (⊥ c)", "relative_intensity": 7, "raman_active": true, "kinetic_energy": "Se 63%, In 37%", "motion": "stretches In–Se"}, {"frequency_cm-1": 176, "symmetry": "E (⊥ c)", "relative_intensity": 100, "raman_active": true, "kinetic_energy": "Se 60%, In 40%", "motion": "stretches In–Se"}, {"frequency_cm-1": 191, "symmetry": "A1 (∥ c)", "relative_intensity": 13, "raman_active": true, "kinetic_energy": "Se 59%, In 41%"}, {"frequency_cm-1": 228, "symmetry": "A1 (∥ c)", "relative_intensity": 0, "raman_active": true, "kinetic_energy": "In 68%, Se 32%"}]}, "ground_state": {"method": "r²SCAN+rVV10", "program": "dft", "energy_above_hull_meV_per_atom": 0, "magnetic_order": "none"}, "notes_on_the_results": {"notes": ["The measured lines, matched by symmetry and order, are from Song et al. (arXiv:1904.11349; at 300 K).", "The Born charges, as means over directions and each element's atoms, are 1.99 for In and −1.99 for Se.", "The remaining notes are on the crystal's structure and ground state.", "At its size, the gap in r²SCAN+rVV10 is typically 20 to 40% too narrow, by our tests, and can be under half the real one."]}, "run_times": {"this_property": ["r²SCAN+rVV10 finite-difference Γ-point phonons with their ground state (4 atoms, 242 k-points): 2.0 min on 16 vCPUs (AMD EPYC).", "r²SCAN DFPT permittivity and Born charges with their ground state (4 atoms, 242 k-points, 2,304-point k-mesh for the field's response in a reduced basis): 5.3 min on 16 vCPUs (AMD EPYC).", "Together these used 2.0 vCPU-hours."]}}